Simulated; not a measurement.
{"formula": "LaAg3Ti4O12", "space_group": "Im-3", "property": "band gap", "method": {"name": "HSE06, without phonons or spin–orbit coupling", "program": "dft", "known_error": "In our tests HSE06 and r²SCAN disagreed on which magnets are half-metals, as on Co₂MnSi and Co₂FeSi, and we have no test of one spin's gap against measurement."}, "notes": ["HSE06 exaggerates a metal's splitting of the spins, and can make a half-metal of one that really has no such gap, or no moments.", "The calculation keeps the crystal's symmetry, so it could miss a gap that needs orbitals or charges to order, or atoms to pair.", "The remaining notes are on the crystal's structure and ground state.", "Without a U, r²SCAN can turn an insulating oxide or halide with moments into a metal.", "r²SCAN can give a metal moments that are too large, or that the real one lacks, and can choose the wrong order."], "structure": {"cell": {"a": 7.649}, "sites": [["Ag", "6b", 0, 0.5, 0.5], ["La", "2a", 0, 0, 0], ["Ti", "8c", 0.25, 0.25, 0.25], ["O", "24g", 0, 0.1962, 0.2833]], "relaxed_in": "r²SCAN", "starting_structure": "a calculated one from the Open Quantum Materials Database"}, "values": {"band_gap_eV": 0.0, "gap_of_one_spin_eV": 2.67, "sizes_of_the_largest_moments_within_atomic_spheres_μB": {"Ag": 0.34}}, "ground_state": {"method": "r²SCAN", "program": "dft", "energy_above_hull_meV_per_atom": 22, "band_gap_eV": 0.0, "magnetic_order": "ferromagnetic"}, "notes_on_the_results": {"notes": ["It is a half-metal in HSE06: the majority spin has a gap of 2.67 eV, with the Fermi level about 1.2 eV above the gap's lower edge.", "In r²SCAN it is a half-metal too.", "The remaining notes are on the crystal's structure and ground state.", "The ground state's Fermi level lies about 0.4 eV below a gap of about 0.8 eV, with 2 holes between them for every 20 atoms."]}, "run_times": {"this_property": ["HSE06 single point with band energies, 2 runs (20 atoms, 4×4×4 k-mesh, bands at 3 k-points, spin-polarised): 54 to 64 s each on 16 vCPUs (AMD EPYC).", "PBEsol+U single point, 2 runs (20 atoms, 3×3×3 k-mesh, spin-polarised): 8 s each on 4 vCPUs (AMD EPYC).", "PBEsol+U search for the lowest filling of the orbitals (20 atoms, 3×3×3 k-mesh, spin-polarised, light settings): 8 s on 4 vCPUs (AMD EPYC).", "Together these used 33 vCPU-minutes."]}}